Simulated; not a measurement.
{"series": "Adatoms on Al(111) with Ru in a quarter of its top layer", "what_changes": "the adatom", "about": "These values are gathered from the members' own records, and the series may have further members that aren't given here. A pair of members is compared in the methods that have both. The methods disagree on it if two put it in opposite orders, each by more than any stated margin, and it's otherwise too close to tell if one is within that margin. Signs are counted likewise. A percentage is null where the mean size is within the margin. Agreement between methods doesn't show that they're right.", "quantities": [{"quantity": "barrier for exchange with a surface atom, in eV", "methods_and_checks": ["Plane-wave PAW in the DFT code. Sites and paths were searched on a learned potential that was corrected to each member's first method, and were converged in every semilocal one, while any hybrid's values are single points. In an exchange the adatom takes a surface atom's place, and that atom becomes the adatom. On flat faces, mostly of metals, r²SCAN+rVV10's barriers have a median error of 26% against 87 measurements, which misses our mark of 20%. No strained, capped, alloyed or partly covered metal was among them."], "members": [{"member": "Co", "note": "Its own record lists a doubt, and the adatom is only metastable on the surface. A rearranged structure has an adsorption energy of -5.33 eV in r²SCAN+rVV10.", "r²SCAN+rVV10": 0.084, "PBEsol": 0.248, "RPBE": 0.139}, {"member": "Cu", "note": "Its own record lists a doubt, and the adatom is only metastable on the surface.", "r²SCAN+rVV10": 0.412, "PBEsol": 0.089, "RPBE": 0.0}, {"member": "Mo", "note": "Its own record lists a doubt, and the adatom is only metastable on the surface.", "r²SCAN+rVV10": 0.678, "PBEsol": 0.181, "RPBE": 0.054}, {"member": "W", "note": "Its own record lists a doubt, and the adatom is only metastable on the surface. A rearranged structure has an adsorption energy of -7.28 eV in r²SCAN+rVV10.", "r²SCAN+rVV10": 0.151, "PBEsol": 0.046, "RPBE": 0.097}], "agreement": {"margin": 0.02, "all methods": {"on_each_member's_sign": {"agree": 3, "disagree": 0, "too_close_to_tell": 1}, "on_each_pair's_order": {"agree": 1, "disagree": 5}}, "PBEsol against r²SCAN+rVV10": {"on_each_member's_sign": {"agree": 4, "disagree": 0}, "on_each_pair's_order": {"agree": 3, "disagree": 3}, "mean_difference": -0.19, "mean_absolute_difference_as_percent_of_the_mean_size": 82.2, "mean_absolute_difference_in_changes_between_members_as_percent_of_their_mean_size": 107.7}, "RPBE against r²SCAN+rVV10": {"on_each_member's_sign": {"agree": 3, "disagree": 0, "too_close_to_tell": 1}, "on_each_pair's_order": {"agree": 1, "disagree": 5}, "mean_difference": -0.259, "mean_absolute_difference_as_percent_of_the_mean_size": 86.4, "mean_absolute_difference_in_changes_between_members_as_percent_of_their_mean_size": 117.2}}}, {"quantity": "adsorption energy, in eV", "methods_and_checks": ["Plane-wave PAW in the DFT code. Sites and paths were searched on a learned potential that was corrected to each member's first method, and were converged in every semilocal one, while any hybrid's values are single points. An adsorption energy is from the clean slab and the free atom, and is negative where the atom binds. Against 26 measured adsorption energies of metal atoms, nearly all on metals, r²SCAN+rVV10's median error is 26% (0.53 eV; always guessing the measured median gives 15%), and it binds too strongly in 21. That misses our mark of 10%."], "members": [{"member": "Co", "note": "Its own record lists a doubt, and the adatom is only metastable on the surface. A rearranged structure has an adsorption energy of -5.33 eV in r²SCAN+rVV10.", "r²SCAN+rVV10": -2.95, "PBEsol": -3.909, "RPBE": -2.843}, {"member": "Cu", "note": "Its own record lists a doubt, and the adatom is only metastable on the surface.", "r²SCAN+rVV10": -3.709, "RPBE": -2.384}, {"member": "Mo", "note": "Its own record lists a doubt, and the adatom is only metastable on the surface.", "r²SCAN+rVV10": -3.975, "PBEsol": -5.331}, {"member": "W", "note": "Its own record lists a doubt, and the adatom is only metastable on the surface. A rearranged structure has an adsorption energy of -7.28 eV in r²SCAN+rVV10.", "r²SCAN+rVV10": -5.406}], "agreement": {"margin": 0.02, "all methods": {"on_each_member's_sign": {"agree": 3, "disagree": 0}, "on_each_pair's_order": {"agree": 1, "disagree": 1}}, "PBEsol against r²SCAN+rVV10": {"on_each_member's_sign": {"agree": 2, "disagree": 0}, "on_each_pair's_order": {"agree": 1, "disagree": 0}, "mean_difference": -1.16, "mean_absolute_difference_as_percent_of_the_mean_size": 33.4, "mean_absolute_difference_in_changes_between_members_as_percent_of_their_mean_size": 38.7}, "RPBE against r²SCAN+rVV10": {"on_each_member's_sign": {"agree": 2, "disagree": 0}, "on_each_pair's_order": {"agree": 0, "disagree": 1}, "mean_difference": 0.716, "mean_absolute_difference_as_percent_of_the_mean_size": 21.5, "mean_absolute_difference_in_changes_between_members_as_percent_of_their_mean_size": 160.5}}}, {"quantity": "barrier for hopping, in the easiest direction, in eV", "methods_and_checks": ["Plane-wave PAW in the DFT code. Sites and paths were searched on a learned potential that was corrected to each member's first method, and were converged in every semilocal one, while any hybrid's values are single points. A barrier for hopping is the highest saddle on the lowest route that was found from the adatom's lowest site to a copy of it, less that site's energy. On flat faces, mostly of metals, r²SCAN+rVV10's barriers have a median error of 26% against 87 measurements, which misses our mark of 20%. No strained, capped, alloyed or partly covered metal was among them."], "members": [{"member": "Cu", "note": "Its own record lists a doubt, and the adatom is only metastable on the surface.", "r²SCAN+rVV10": 0.908, "RPBE": 0.212}, {"member": "Mo", "note": "Its own record lists a doubt, and the adatom is only metastable on the surface.", "r²SCAN+rVV10": 1.92, "PBEsol": 2.651}, {"member": "W", "note": "Its own record lists a doubt, and the adatom is only metastable on the surface. A rearranged structure has an adsorption energy of -7.28 eV in r²SCAN+rVV10.", "r²SCAN+rVV10": 2.624}]}]}